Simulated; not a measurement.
{"formula": "Fe4Ir5Zn", "space_group": "P4/mmm", "property": "electric field gradients and quadrupole couplings", "method": {"name": "r²SCAN", "program": "dft", "known_error": "In our tests on 74 crystals, none a known magnet or with a U, 83 quadrupole couplings lay typically 10% from the measured ones, but small ones can be far off, and in four salts with nearly degenerate d orbitals Fe's Mössbauer splittings were mostly 1.6 to 3 times too large."}, "notes": ["Spin–orbit coupling is left out, which can move the gradients at and beside Ir. In our tests it moved some heavy elements' by next to nothing, and Bi's in Bi₂Se₃ by over half.", "The gradients are those of the magnetic state, whose order, uneven filling of the orbitals or slight distortion can give a site a gradient or an asymmetry that the structure's symmetry forbids. An NQR line leaves out the hyperfine field of that order, which would split it.", "The remaining notes are on the crystal's structure and ground state.", "r²SCAN puts the magnetic metals Cr, Fe and Co too low in energy beside many of their compounds, so one that has been made can seem unstable, most of all where that element is among its competing phases.", "r²SCAN can give a metal moments that are too large, or that the real one lacks, and can choose the wrong order."], "caution": "Some of these results are doubtful; see the notes after them.", "values": {"sites": null}, "structure": {"cell": {"a": 2.992, "c": 14.968}, "sites": [["Fe", "2g", 0, 0, 0.1003], ["Fe", "2g", 0, 0, 0.3011], ["Ir", "1c", 0.5, 0.5, 0], ["Ir", "2h", 0.5, 0.5, 0.1996], ["Ir", "2h", 0.5, 0.5, 0.3988], ["Zn", "1b", 0, 0, 0.5]], "relaxed_in": "r²SCAN", "starting_structure": "a calculated one from the Alexandria database"}, "ground_state": {"method": "r²SCAN", "program": "dft", "energy_above_hull_meV_per_atom": 11, "magnetic_order": "antiferromagnetic"}, "notes_on_the_results": {"notes": ["The gradients are for atoms at rest. Vzz is the tensor's principal value of largest size, in 10²¹ V/m², and η its asymmetry. C_Q is the size of eQVzz/h, for ¹⁹¹Ir, which has spin 3/2 and Q = +816 mb (Stone, IAEA, INDC(NDS)-0833, 2021). A site's number counts its element's sites in the structure's order. None is given as a value, since a gradient at Ir didn't settle.", "At Ir1, Vzz = −1.57 along c and η = 0, so ¹⁹¹Ir has C_Q = 30.9 MHz and its NQR line at 15.4 MHz.", "At Ir2, Vzz = −2.05 along c and η = 0, so ¹⁹¹Ir has C_Q = 40.5 MHz and its NQR line at 20.2 MHz. A coarser mesh of k-points changes it by 6%.", "The gradient at Ir3 didn't settle, since its Vzz of about +0.22 changes by 0.24 on a coarser mesh of k-points.", "By Löwdin's projections, Ir1's d orbitals hold 8.14 electrons, and dxy + dx²−y² − (dxz + dyz)/2 − dz² is −0.01, with z along the axis of Vzz; Ir2's d orbitals hold 8.14 electrons, and dxy + dx²−y² − (dxz + dyz)/2 − dz² is −0.02, with z along the axis of Vzz. These counts move charge from anions to cations, so they compare only between sites with like neighbours, and to about 0.03 electron. A positive imbalance makes Vzz more positive, but uneven p orbitals, which aren't counted, often outweigh it.", "Vzz at other sites: Fe1 +0.11, Fe2 −0.26, Zn −0.48.", "At another element's site that isn't called unsure, a coarser mesh of k-points may change the gradient by up to a quarter, or by 0.04 × 10²¹ V/m² where it is small.", "The remaining notes are on the crystal's structure and ground state.", "The crystal's relaxation moved far from the starting structure."]}, "run_times": {"this_property": ["r²SCAN single point with electric field gradients, 2 runs (20 atoms, spin-polarised, 800 eV cutoff): 53 s (324 k-points) and 94 s (726 k-points) on 16 vCPUs (AMD EPYC).", "r²SCAN single point (20 atoms, 324 k-points, spin-polarised): 45 s on 16 vCPUs (Intel Xeon).", "Together these used 51 vCPU-minutes."]}}